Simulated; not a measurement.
{"formula": "HgCd3Te4", "space_group": "P-4m2", "property": "refractive index and optical absorption", "method": {"name": "r²SCAN+rVV10 by independent particles, moved to HSE06's gap, without excitons, local fields, phonons or spin–orbit coupling", "program": "dft", "known_error": "In our tests on 54 crystals with direct gaps over 1.2 eV, it missed the refractive index measured below the gap by 3% on average, while Abbe numbers were about a quarter too high, and absorption near the edge was often only half the measured."}, "notes": ["The onsets share the error of HSE06's gap. In our tests on 150 semiconductors to which it gave 1 to 4 eV, HSE06 missed the measured gap by 0.3 eV on average, and was up to about 1 eV too narrow in ionic ones.", "The remaining notes are on the crystal's structure and ground state.", "The ground state's two gaps alone don't show whether spin–orbit coupling has inverted the bands.", "Without spin–orbit coupling, a narrow gap in r²SCAN+rVV10 of a compound of Sb, Te, Hg or Tl can be too wide as well as too narrow.", "With spin–orbit coupling a gap in r²SCAN+rVV10 is usually too narrow, unless the bands are inverted, so it needn't be nearer the real one than the gap without."], "caution": "Some of these results are doubtful; see the notes after them.", "values": {"refractive_index_at_long_wavelengths": 2.86, "electronic_permittivity": 8.2, "refractive_index_at_589_nm": 3.22, "refractive_index_at_589_nm_by_polarisation": {"across c": 3.23, "along c": 3.18}, "birefringence_at_long_wavelengths": 0.012, "birefringence_at_589_nm": 0.051, "abbe_number": null, "onset_of_direct_absorption_at_1_per_μm_eV": 1.14, "onset_above_band_gap_eV": 0.03, "onset_of_direct_absorption_at_10_per_μm_eV": 2.29, "direct_absorption_at_589_nm_per_μm": 7.7, "efficiency_of_an_ideal_solar_cell_0.5_μm_thick_by_direct_absorption_percent": 31.5}, "structure": {"cell": {"a": 4.612, "c": 13.029}, "sites": [["Hg", "1a", 0, 0, 0], ["Cd", "1d", 0, 0, 0.5], ["Cd", "2f", 0.5, 0.5, 0.2501], ["Te", "2g", 0, 0.5, 0.1256], ["Te", "2g", 0, 0.5, 0.625]], "relaxed_in": "r²SCAN+rVV10", "starting_structure": "a calculated one from the Alexandria database"}, "ground_state": {"method": "r²SCAN+rVV10", "program": "dft", "energy_above_hull_meV_per_atom": 3, "magnetic_order": "none"}, "notes_on_the_results": {"notes": ["Every transition is moved up by 0.41 eV, which makes the least direct gap 1.11 eV, as in HSE06. That is also its band gap.", "The transition across r²SCAN+rVV10's least direct gap, at Γ, is allowed: its Kane energy 2|p|²/m is 11 eV, as a mean over polarisations. That is summed over the 3 transitions within about 0.03 eV of the lowest.", "The polarisations' onsets lie close together: their spread, from where one reaches 1 per μm to where all do, is 0.01 eV.", "Up to 8 eV, the mean ε₂, smoothed, has peaks of 15 at 5.2 eV and 9.2 at 6.5 eV.", "Light of 589 nm lies above the direct gap, so the index there is the real part of a complex one, which we haven't tested and which can change fast with the wavelength. The mean index rises by 0.1300 from 656 to 486 nm, for an Abbe number of 17.1, which doesn't count, since the crystal absorbs at or near those wavelengths.", "Sunlight (AM1.5G) offers 44.0 mA/cm² above the band gap of 1.11 eV, of which a film 500 nm thick on a mirror, with no reflection at its front, absorbs 41.7. With only the radiative loss of a perfect absorber with that gap, a film's efficiency would be 31.5%.", "Spin–orbit coupling, which is left out, narrows the least direct gap by 0.29 eV, and may move the onsets by as much. The absorption at 589 nm could then be much stronger."]}, "run_times": {"this_property": ["HSE06 single point (8 atoms, 50 k-points): 47 s on 16 vCPUs (AMD EPYC).", "r²SCAN+rVV10 single point with independent-particle optics, 2 runs (8 atoms, 128 k-points): 22 s (1 k-point for the optics, 14 empty bands) and 3.7 min (48 empty bands) on 4 vCPUs (AMD EPYC).", "Together these used 29 vCPU-minutes."]}}